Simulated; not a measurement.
{"film": "amorphous In–Zn oxide (In:Zn = 1:1)", "defect": "none", "method": "Plane-wave PAW DFT in VASP 6.6.1, with the potentials In_d, Ga_d_GW, Zn, O and H, at 450 eV, in a periodic amorphous cell of about 72 metal atoms, made self-consistent at the one k-point (¼, ¼, ¼). Each run begins with a rough one in PBEsol, which in a charged cell gives a BRMIX warning, as it starts from neutral atoms. Every run is a single point at a structure that r²SCAN relaxed in our DFT code, in a cell that a learned potential had quenched. r²SCAN and LAK are meta-GGAs, and HSE06 is a screened hybrid. A quadrupole coupling, as NMR sees it, is C_Q = eQV_zz/h, where V_zz is the largest principal value in size of the electric field gradient at the nucleus, with the atoms at rest and no spin. η is that tensor's asymmetry, from 0 to 1, and near 1 the sign of C_Q means little. Q is 2.85783 for ²H, −25.58 for ¹⁷O, 772 for ¹¹⁵In, 107 for ⁷¹Ga and 122 for ⁶⁷Zn, in mb (Pyykkö, Mol. Phys. 116, 1328, 2018), the last good to 8%. The cores are frozen, so their polarisation is left out. Semicore r²SCAN frees the s and p shells under the metals' d shells, with their _sv_GW potentials at 520 eV. In, Ga and Zn count as bonded to O within 2.65, 2.35 and 2.5 Å, and to H within 2.45, 2.2 and 2.25, and H to O within 1.3.", "film's_making": "The film is modelled by 7 cubic, periodic and stoichiometric cells of 162 atoms, with no surface and no hydrogen of their own. A learned potential cooled each from a melt, at 10 K/ps from 1,900 to 700 K, at no pressure. 5 more of this film's cells were dropped for beginning to crystallise. r²SCAN relaxed the cells to zero pressure, though a cube keeps a shear stress of about 1 GPa, and aged them: it put a vacancy (neutral, and +2) or a proton at each O, or a hydride beside each metal atom, relaxed, undid that and relaxed again, and kept any form that was over 0.04 eV lower with no O–O or metal–metal bond. A wider search can still find lower ones. A sputtered or ALD film isn't made so, and its structure may differ.", "known_errors": "Against PySCF's r²SCAN with all electrons in 11 small molecules, the gradients at In, Ga and Zn were on average 10 to 12% too small with the usual potentials, and 2 to 4% with semicore ones, which free the next s and p shells. With either they were about 4% too small at O, and 3% too large at H. In four cells of amorphous InGaZnO₄, semicore potentials raised In's by 10%, Ga's by 9% and Zn's by 4%. No value here is corrected for that. In five defects' cells with the usual potentials, a cutoff of 600 eV or four k-points moved an element's in r²SCAN by under 1% on average. No larger cell was tried, and no second code has repeated a film.", "lab_check": "Against seven measured couplings of Zn, Ga and O in crystalline oxides and hydroxides, r²SCAN's median miss was 20%, which misses our bar of 15%, LAK's 20% and HSE06's 18%. r²SCAN's were 20 to 26% too small at three Ga, 43% at the one Zn, and up to 17% too large at three O. With semicore potentials, which we tried afterwards, its median miss was 18%. We found none at In or H, or in a film.", "summary_of": "Quadrupole couplings", "density_g/cm³": 6.32, "cells": 7, "the mean size of ¹¹⁵In's C_Q over a cell's atoms, in MHz": {"values": 7, "mean": {"r²SCAN": 199, "LAK": 197, "HSE06": 210, "semicore r²SCAN": 215}, "standard_deviation": {"r²SCAN": 10, "LAK": 10, "HSE06": 10, "semicore r²SCAN": 11}, "least": {"r²SCAN": 178, "LAK": 177, "HSE06": 188, "semicore r²SCAN": 193}, "most": {"r²SCAN": 206, "LAK": 204, "HSE06": 218, "semicore r²SCAN": 224}}, "the mean size of ¹⁷O's C_Q over a cell's atoms, in MHz": {"values": 7, "mean": {"r²SCAN": 2.65, "LAK": 2.49, "HSE06": 2.8, "semicore r²SCAN": 2.64}, "standard_deviation": {"r²SCAN": 0.13, "LAK": 0.12, "HSE06": 0.14, "semicore r²SCAN": 0.13}, "least": {"r²SCAN": 2.51, "LAK": 2.36, "HSE06": 2.63, "semicore r²SCAN": 2.5}, "most": {"r²SCAN": 2.89, "LAK": 2.71, "HSE06": 3.04, "semicore r²SCAN": 2.87}}, "the mean size of ⁶⁷Zn's C_Q over a cell's atoms, in MHz": {"values": 7, "mean": {"r²SCAN": 21.2, "LAK": 21.6, "HSE06": 21.7, "semicore r²SCAN": 21.8}, "standard_deviation": {"r²SCAN": 1.4, "LAK": 1.4, "HSE06": 1.4, "semicore r²SCAN": 1.3}, "least": {"r²SCAN": 18.9, "LAK": 19.3, "HSE06": 19.4, "semicore r²SCAN": 19.6}, "most": {"r²SCAN": 22.6, "LAK": 23.0, "HSE06": 23.2, "semicore r²SCAN": 23.0}}}